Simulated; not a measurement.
{"formula": "AlSiSe3", "space_group": "P-31m", "property": "lattice thermal conductivity", "of": {"temperature_K": 300}, "method": {"name": "the phonons' Boltzmann equation with three-phonon, four-phonon and isotope scattering, and wave-like tunnelling between branches, on forces from r²SCAN+rVV10", "program": "The DFT code, phono3py 4.13 and FourPhonon 1.3, with our own scripts for the force constants", "known_error": "In our test of r²SCAN+rVV10 near 300 K on 14 crystals of layers or chains, and none of molecules, it was typically a factor of 1.4 from the measured value, and mostly too high."}, "notes": ["The crystal is taken as perfectly ordered, and any mixing of its elements on one kind of site, as in a solid solution, would usually lower the conductivity, and greatly if their masses differ widely.", "The conductivity is a mean over directions, for the perfect lattice as it is at 0 K, whether or not that survives to this temperature.", "The force constants were fitted to the forces in 96 randomly displaced supercells, with Born charges found by perturbation theory with r²SCAN.", "Across weak bonds the value is the least sure: in three layered crystals, other random supercells moved it by 11 to 24%, and the ratio of the best direction to the worst by up to 37%.", "The strongest bonds set the cubic forces' share, which says little of a loosely held atom.", "The carriers' medians are weighted by the heat that each mode carries, and that of the free path needn't be the product of the other two. These medians follow whichever modes still carry the heat, so more scattering can raise them.", "The carriers' speed along a direction is only its part that way, and the figures that name no direction are of the mean.", "Branches are counted from the lowest at each wavevector.", "The phonons' mesh has 1,089 wavevectors, and a listed mode's share of the heat is that of all its equivalent wavevectors together. The modes nearest Γ also stand for the longer waves that the mesh misses, so their shares, and those of the lowest frequencies, depend on the mesh.", "Tunnelling between branches is in the conductivity, and is left out of the shares of the heat and of the medians.", "Wavevectors q are in the reciprocal axes of the conventional cell.", "The remaining notes are on the crystal's structure and ground state.", "The gap in r²SCAN+rVV10 is typically 20 to 30% too narrow, by our tests."], "structure": {"cell": {"a": 6.278, "c": 6.681}, "sites": [["Al", "2c", "1/3", "2/3", 0], ["Si", "2e", 0, 0, 0.1672], ["Se", "6k", 0.3541, 0, 0.2447]], "relaxed_in": "r²SCAN+rVV10", "starting_structure": "a calculated one, made by putting other elements into a structure from the Materials Project or the Crystallography Open Database and relaxing it with the learned potential PET-OMat"}, "values": {"conductivity_W_per_m_K": 7.8, "conductivity_by_axis_W_per_m_K": {"a": 11, "b": 11, "c": 1.7}, "isotopically_pure_conductivity_W_per_m_K": 8.0, "conductivity_in_100_nm_grains_W_per_m_K": 4.8, "conductivity_by_axis_within_one_100_nm_grain_W_per_m_K": {"a": 6.8, "b": 6.8, "c": 0.78}, "frequency_below_which_heat_is_carried_in_100_nm_grains_cm-1": {"50%": 66, "90%": 123}, "percent_of_heat_by_the_lowest_three_branches_in_100_nm_grains": 76, "lattice_thermal_diffusivity_mm2_per_s": 4.8, "isochoric_heat_capacity_MJ_per_m3_K": 1.63, "heat_carriers": {"median_free_path_nm": 57, "median_speed_km_per_s": 3.0, "median_lifetime_ps": 16, "percent_of_heat_capacity_that_carries_half_the_heat": 1.7}, "heat_carriers_along_the_best_direction": {"median_speed_km_per_s": 2.6, "median_lifetime_ps": 16, "percent_of_heat_capacity_that_carries_half_the_heat": 1.0}, "heat_carriers_along_the_worst_direction": {"median_speed_km_per_s": 1.9, "median_lifetime_ps": 52, "percent_of_heat_capacity_that_carries_half_the_heat": 0.1}, "frequency_below_which_heat_is_carried_cm-1": {"50%": 57, "90%": 105}, "percent_of_heat_by_frequency_cm-1": {"0 to 20": 8, "20 to 40": 29, "40 to 60": 17, "60 to 80": 18, "80 to 100": 14, "100 to 120": 7, "120 to 140": 2, "over 140": 4}, "percent_of_heat_by_branch": {"1": 20, "2": 28, "3": 36, "4": 5, "5": 2, "6": 2, "7 to 30": 8}, "modes_that_carry_the_most_heat": [{"branch": 3, "at": "q = (1/11, 0, 1/9)", "equivalent_wavevectors": 12, "frequency_cm-1": 33, "speed_km_per_s": 5.4, "lifetime_ps": 32, "percent_of_heat": 3.9}, {"branch": 2, "at": "q = (1/11, 0, 1/9)", "equivalent_wavevectors": 12, "frequency_cm-1": 21, "speed_km_per_s": 3.3, "lifetime_ps": 70, "percent_of_heat": 3.4}, {"branch": 3, "at": "q = (1/11, 0, 0)", "equivalent_wavevectors": 6, "frequency_cm-1": 32, "speed_km_per_s": 5.6, "lifetime_ps": 38, "percent_of_heat": 2.8}, {"branch": 1, "at": "q = (1/11, 0, 1/9)", "equivalent_wavevectors": 12, "frequency_cm-1": 16, "speed_km_per_s": 2.4, "lifetime_ps": 100, "percent_of_heat": 2.3}, {"branch": 3, "at": "q = (1/11, 0, 2/9)", "equivalent_wavevectors": 12, "frequency_cm-1": 35, "speed_km_per_s": 4.7, "lifetime_ps": 30, "percent_of_heat": 2.3}, {"branch": 2, "at": "q = (1/11, 0, 0)", "equivalent_wavevectors": 6, "frequency_cm-1": 19, "speed_km_per_s": 3.5, "lifetime_ps": 81, "percent_of_heat": 2.3}, {"branch": 2, "at": "q = (1/11, 0, 4/9)", "equivalent_wavevectors": 12, "frequency_cm-1": 37, "speed_km_per_s": 4.7, "lifetime_ps": 25, "percent_of_heat": 1.9}, {"branch": 1, "at": "q = (1/11, 0, 2/9)", "equivalent_wavevectors": 12, "frequency_cm-1": 23, "speed_km_per_s": 3.0, "lifetime_ps": 49, "percent_of_heat": 1.6}], "heat_capacity_weighted_anharmonic_linewidth_percent_of_frequency": 1.9, "cubic_forces_at_classical_thermal_displacements_percent_of_harmonic": 15, "four_phonon_percent_of_heat_carrying_phonons_scattering": 4, "tunnelling_percent_of_conductivity": 3}, "ground_state": {"method": "r²SCAN+rVV10", "program": "dft", "energy_above_hull_meV_per_atom": 1, "magnetic_order": "none"}, "notes_on_the_results": {"notes": ["The conductivity would be 4% higher without four-phonon scattering, and 5% lower in the relaxation-time approximation.", "Our own correction for the longest sound waves, which phono3py's mesh samples poorly, gives 7% of the conductivity.", "The grains' walls are taken to scatter every phonon. The conductivity in grains includes 0.21 W/(m K) of tunnelling, which was calculated again with the walls' scattering added to the modes' widths. The values by axis within one grain include tunnelling.", "By the fitted force constants, the lowest optical mode at Γ is 95 cm⁻¹, moving the atoms mostly perpendicular to c, with 92% of its kinetic energy on Se; and the lowest mode of the waves that double the cell, at A, is 19 cm⁻¹, moving the atoms mostly perpendicular to c, with 81% of its kinetic energy on Se. Under 40 cm⁻¹ the fit can be off by tens of cm⁻¹, and can hide a weak instability. A mode can be low because its atoms are heavy, so these shares needn't show which atom is held most loosely.", "A separate calculation of its harmonic spectrum, by frozen waves, found no imaginary mode at its own wavevectors."]}, "run_times": {"this_property": ["Drawing of randomly displaced supercells: 1 s on 4 vCPUs (AMD EPYC).", "r²SCAN+rVV10 single point, 94 runs: from 7 s (30 atoms, 12 k-points) to 25 s (50 atoms, 18 k-points) on 16 vCPUs (AMD EPYC), summing to 18 min.", "r²SCAN+rVV10 single point, 6 runs (30 atoms, 2×2×2 k-mesh): 18 to 27 s each on 4 vCPUs (AMD EPYC), summing to 2.2 min.", "r²SCAN DFPT permittivity and Born charges with their ground state (10 atoms, 81 k-points, 375-point k-mesh for the density and further k-points of its own for the field's response): 67 s on 4 vCPUs (AMD EPYC 9R45).", "phono3py and FourPhonon, phonon Boltzmann transport with three-phonon scattering and randomly sampled four-phonon processes, after a fit of force constants to given forces (10 atoms, 1,089 three-phonon q-points): 5.5 min on 16 vCPUs (AMD EPYC).", "Together these used 6.6 vCPU-hours."]}}